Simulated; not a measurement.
{"formula": "Cu2Ga2TeS3", "space_group": "C2", "property": "point defect", "of": {"defect": "N on Te's site"}, "method": {"name": "HSE06 supercell at one k-point, with the atoms held where r²SCAN left them after a search in PBEsol, and corrected for its size", "program": "VASP 6.6.1, with our DFT code for the band gap and the permittivities, and pydefect 0.10.1 for the correction"}, "notes": ["Charges from +1 to −1 were calculated, in a supercell of 48 atoms whose images lie 10.3 Å apart. There, at one mean-value k-point, away from Γ, VASP relaxed eight defect structures with PBEsol, and then, with r²SCAN, the best at each charge that the defect held. A relaxation stops, often at its first step in the second functional, once it is predicted to gain under 4 meV more in the first or 8 meV in the second, and that gain is counted. One that runs out of steps may have up to 50 meV left. The size correction (after Kumagai and Oba) uses a static permittivity of 10.7 to 11.6 by axis.", "Only the nearest neighbours are listed, so longer bonds may be left out.", "The remaining notes are on the crystal's structure and ground state.", "r²SCAN puts Cu's and Ag's filled d levels too high, so such a compound's gap is typically 0.6 to 1.1 eV too narrow, and can close."], "caution": "Some of these results are doubtful; see the notes after them.", "structure": {"cell": {"a": 12.141, "b": 5.484, "c": 5.513, "beta": 116.31}, "sites": [["Cu", "4c", 0.1382, 0, 0.8629], ["Ga", "4c", 0.1301, 0.5417, 0.3961], ["Te", "2a", 0, 0.2593, 0], ["S", "2b", 0, 0.78, 0.5], ["S", "4c", 0.25, 0.2769, 0.746]], "relaxed_in": "r²SCAN", "starting_structure": "a calculated one from the Open Quantum Materials Database"}, "values": {"host_band_gap_eV": 1.77, "stable_charges": [0, -1], "transition_levels": [{"charges": "0/-1", "above_valence_band_eV": null, "below_conduction_band_eV": null}]}, "ground_state": {"method": "r²SCAN", "program": "our DFT code", "energy_above_hull_meV_per_atom": 42, "magnetic_order": "none"}, "notes_on_the_results": {"notes": ["VASP then ran HSE06 on two of the defect's structures and on the perfect cell, with the atoms held. Those are the states that were stable in r²SCAN or might become so, and the hybrid hasn't tested any other charge. The valence-band top is the perfect cell's highest level, moved by r²SCAN's step from its k-point to the true top, and the gap of 1.8 eV is HSE06's by our DFT code. These values leave out spin–orbit coupling, which narrows the ground state's gap by 0.02 eV.", "A carrier that is widely spread in r²SCAN isn't shown to be localised in the hybrid. In so small a cell its exchange with itself and the size correction then make its level too deep, so that isn't settled. In our tests such acceptors came out 0.15 to 0.35 eV deeper than measured.", "As the Fermi level rises through the gap, the defect's charge goes from 0 to −1. (0/−1) isn't settled, and came out 0.16 eV above the valence-band top and 1.61 eV below the conduction-band bottom. No positive state was found to be stable in the gap.", "Counting from the valence-band top, the study from r²SCAN's energies, in the same gap, has (0/−1) shallow, about 0.054 eV from the valence-band top by a hydrogen-like model.", "At a charge of −1, it has 2 Ga at 1.91 Å and 2 Cu at 2.00 Å, where Te had 2 Cu at 2.56 Å and 2 Ga at 2.57 Å, and lies 0.3 Å off the site, and 2 Cu atoms have moved 0.7 Å towards the defect's site. At a charge of 0, with one unpaired electron and 66% of the atoms' spin on two Cu and one N, it has 2 Ga at 1.93 Å and 2 Cu at 1.99 Å, where Te had 2 Cu at 2.56 Å and 2 Ga at 2.57 Å, and lies 0.3 Å off the site, and 2 Cu atoms have moved 0.7 Å towards the defect's site.", "At a charge of −1, HSE06 leaves a force of 0.7 eV/Å, net of any in the perfect cell, on an atom, so that state might gain up to some tenths of an eV by relaxing."], "on_the_method": {"known_error": "Only two deep acceptors' levels were checked, which were 0.06 and 0.13 eV deeper than measured."}}, "run_times": {"this_property": ["Our DFT code, r²SCAN single point (8 atoms, 60 k-points): 8 s on 4 vCPUs (AMD EPYC).", "Our DFT code, HSE06 single point with band energies (8 atoms, 5×5×5 k-mesh, bands at 3 k-points): 2.5 min on 16 vCPUs (AMD EPYC).", "Our DFT code, r²SCAN single point with band energies (8 atoms, 128 k-points, bands at 4 k-points): 13 s on 4 vCPUs (AMD EPYC).", "Our DFT code, r²SCAN DFPT Γ-point phonons, permittivity and Born charges with their ground state (8 atoms, 128 k-points, 432-point k-mesh for the density and further k-points of its own for the field's response): 2.4 min on 16 vCPUs (AMD EPYC).", "pydefect, finite-size charge corrections, 8 runs: 2 to 3 s each on 4 vCPUs (AMD EPYC), summing to 17 s.", "Its runs, timed or not, include those on the perfect crystal, and the semilocal search for the defect's structures."]}}